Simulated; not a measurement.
{"formula": "CuCrSnSe4", "space_group": "Imma", "property": "effective masses", "method": {"name": "r²SCAN without spin–orbit coupling or phonons, as the bare bands' conductivity masses, averaged over each edge's carriers at 300 K", "program": "The DFT code and BoltzTraP2 26.3.1", "known_error": "We have no test on magnets, whose masses depend strongly on the functional."}, "notes": ["A carrier's mass is the harmonic mean over directions.", "The distance to the next band is the least at one k-point, among the states within 0.1 eV of the edge.", "Spin–orbit coupling on its heavy atoms can change the masses markedly.", "The moments are held in their order, which a real crystal may have lost at 300 K. Another order, even of nearly the same energy, can halve or double a heavy mass.", "The remaining notes are on the crystal's structure and ground state.", "r²SCAN can choose the wrong magnetic order, or give one to a crystal that really has none."], "caution": "Some of these results are doubtful; see the notes after them.", "values": {"electron_mass_mₑ": 0.53, "electron_masses_by_direction_mₑ": {"along c": 0.44, "along b": 0.57, "along a": 0.6}, "electron_density_of_states_mass_mₑ": 0.53, "effective_density_of_conduction_states_at_300_K_per_cm3": 9.6e+18, "distance_to_the_next_conduction_band_of_its_spin_eV": 0.09, "hole_mass_mₑ": 0.84, "hole_masses_by_direction_mₑ": {"along a": 0.66, "along c": 0.72, "along b": 1.4}, "hole_density_of_states_mass_mₑ": 1.4, "effective_density_of_valence_states_at_300_K_per_cm3": 4.3e+19, "distance_to_the_next_valence_band_of_its_spin_eV": 0.0}, "structure": {"cell": {"a": 7.544, "b": 7.666, "c": 10.693}, "sites": [["Cu", "4e", 0, 0.25, 0.6333], ["Cr", "4c", 0.25, 0.25, 0.25], ["Sn", "4a", 0, 0, 0], ["Se", "8h", 0, 0.0213, 0.2509], ["Se", "8i", 0.2475, 0.25, 0.4891]], "relaxed_in": "r²SCAN", "starting_structure": "a calculated one from the Materials Project"}, "ground_state": {"method": "r²SCAN", "program": "dft", "energy_above_hull_meV_per_atom": 0, "magnetic_order": "antiferromagnetic"}, "notes_on_the_results": {"notes": ["The gap of these bands, 0.19 eV, is well under HSE06's, 0.56, but HSE06 can overstate the gaps of such compounds, so either may be the nearer.", "The real crystal may be a metal, without these band edges.", "The magnetic cell is twice as large as the crystal's primitive cell. That folds the bands, so the next band can be the same one, brought from another wavevector.", "The remaining notes are on the crystal's structure and ground state.", "The ground state's band edges weren't searched for again with spin–orbit coupling, so its gap with that may be too wide.", "Calculated moments can open a gap as narrow as this crystal's in one that is really a metal, as r²SCAN's do in TaSe₂, though a real gap may also be wider."]}, "run_times": {"this_property": ["r²SCAN single point with band energies, 6 runs (28 atoms, 150 k-points, spin-polarised): from 84 s (bands at 26 k-points) to 5.5 min (bands at 320 k-points) on 16 vCPUs (AMD EPYC), summing to 19 min.", "BoltzTraP2, band interpolation and Boltzmann transport (28 atoms, 14 bands, 643 irreducible k-points): 18 s on 4 vCPUs (AMD EPYC).", "Together these used 5.1 vCPU-hours."]}}